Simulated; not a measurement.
{"formula": "Ti2CN", "space_group": "R-3m", "property": "electric field gradients and quadrupole couplings", "method": {"name": "r²SCAN", "program": "dft", "known_error": "In our tests on 74 crystals, 83 quadrupole couplings of various elements lay typically 10% from the measured ones, and within 25% four times in five, though small ones can be far off."}, "notes": ["The gradients are for atoms at rest. Vzz is the tensor's principal value of largest size. A coupling is the size of eQVzz/h, for the isotope's tabulated quadrupole moment Q (Stone, IAEA, INDC(NDS)-0833, 2021)."], "caution": "Some of these results are doubtful; see the notes after them.", "structure": {"cell": {"a": 3.023, "c": 14.855}, "sites": [["Ti", "6c", 0, 0, 0.2508], ["C", "3a", 0, 0, 0], ["N", "3b", 0, 0, 0.5]], "relaxed_in": "r²SCAN", "starting_structure": "a calculated one from the Materials Project"}, "values": {"sites": {"Ti": {"Vzz_1e21_V_per_m2": 0.1, "asymmetry": 0.0, "isotope": "49Ti", "quadrupole_coupling_size_MHz": 0.591, "highest_NQR_line_MHz": 0.127}, "C": {"Vzz_1e21_V_per_m2": -0.01}, "N": {"Vzz_1e21_V_per_m2": -0.18, "asymmetry": 0.0, "Vzz_axis": "along c", "isotope": "14N", "quadrupole_coupling_size_MHz": 0.087, "highest_NQR_line_MHz": 0.065}}}, "ground_state": {"method": "r²SCAN", "program": "dft", "energy_above_hull_meV_per_atom": 8, "magnetic_order": "none"}, "notes_on_the_results": {"notes": ["By Löwdin's projections, N's p orbital along the axis of Vzz holds 1.43 electrons, and the two across it 1.43 each on average. These counts move charge from anions to cations, so they compare only between sites with like neighbours, and to about 0.03 electron. In our tests an imbalance of under 0.2 electron followed the gradient poorly.", "At Ti and C, a coarser mesh of k-points may change the gradient by up to a quarter, or by 0.04 × 10²¹ V/m² where it is small.", "At C the asymmetry comes out as 0.00. Only Vzz is given as a value, and it shows only that the gradient is near zero, since in a metal so small a one may be mostly the k-mesh's noise.", "The remaining notes are on the crystal's structure and ground state.", "The crystal lies 8 meV per atom above another structure of this formula, one from our own calculations in space group I4_1/amd."]}, "run_times": {"this_property": ["r²SCAN single point with electric field gradients (4 atoms, 27,436 k-points): 12 s on 16 vCPUs (AMD EPYC).", "r²SCAN single point with electric field gradients (4 atoms, 10,976 k-points): 11 s on 4 vCPUs (AMD EPYC).", "r²SCAN single point (4 atoms, 5,324 k-points): 11 s on 4 vCPUs (AMD EPYC).", "Together these used 4.7 vCPU-minutes."]}}